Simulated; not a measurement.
{"formula": "BaCd2Sb2", "space_group": "P-3m1", "property": "orbital make-up of the electronic states", "method": {"name": "r²SCAN+rVV10, with Löwdin's projections of the states", "program": "our DFT code", "known_error": "In our tests on 61 crystals, our DFT code and VASP agreed within 0.05 eV on a centre and 1 point on a share nine times in ten, but another choice of orbitals often changes a share by 10 to 60% of itself, and typically moves a centre by 0.1 eV, or by 0.3 for an early metal's d and 0.7 for a metal's p."}, "notes": ["Our DFT code projects the states on free atoms' orbitals, made orthogonal by Löwdin's method, and our own script averages over energy, so counts and shares are approximate.", "A shell's centre is the mean energy of the middle 80% of its filled states, over all its element's atoms, and its marks are the means around their 10% and 90% points. Its count includes its share of the bonds, so a formally empty shell has one too.", "In our tests against measurement (in arXiv:1505.05245 and arXiv:2007.11150), r²SCAN put the d states of Zn and Cd 1.6 to 3.2 eV too high.", "Energies are from the valence-band top, and states are counted down to −17 eV. A shell may have gaps between its marks, so its centre is a mean and needn't be a level. Weight in a distant band can pull a mark far out, and the centre too.", "The shares of the highest filled and the lowest empty state are means over any states that are degenerate with them. Those within 0.3 eV can differ, since a flatter band nearby can outweigh that state.", "The empty d shell of Ba is projected on for the shares, and not for the counts.", "The d shell of Ba is wide enough to take in part of the neighbours' states, so its weight in the filled states can be too high.", "These states are calculated without spin–orbit coupling, which would split Ba 5p and Sb 5p, and could mix or swap the make-up of the band edges.", "The remaining notes are on the crystal's structure and ground state.", "With spin–orbit coupling a gap in r²SCAN+rVV10 is usually too narrow, so it needn't be nearer the real one than the gap without."], "caution": "Some of these results are doubtful; see the notes after them.", "values": {"filled_shells": {"Ba 5p": {"electrons_per_atom": 6.0, "centre_eV": -13.81, "lower_mark_eV": -13.9, "upper_mark_eV": -13.4}, "Cd 4d": {"electrons_per_atom": 10.0, "centre_eV": -9.05, "lower_mark_eV": -9.5, "upper_mark_eV": -8.6}, "Sb 5s": {"electrons_per_atom": 1.8, "centre_eV": -9.18, "lower_mark_eV": -10.2, "upper_mark_eV": -6.2}, "Sb 5p": {"electrons_per_atom": 4.7, "centre_eV": -2.18, "lower_mark_eV": -4.7, "upper_mark_eV": -0.9}}, "shares_within_0.3_eV_of_the_valence_band_top_percent": {"Sb 5p": 88, "Ba 5d": 5, "Cd 4d": 3, "the rest": 5}, "shares_within_0.3_eV_of_the_conduction_band_bottom_percent": {"Sb 5s": 13, "Sb 5p": 11, "Ba 5d": 5, "Cd 4d": 1, "the rest": 70}, "shares_of_the_highest_filled_state_percent": {"Sb 5p": 93, "Cd 4d": 3, "the rest": 4}, "shares_of_the_lowest_empty_state_percent": {"Sb 5s": 15, "Sb 5p": 2, "Ba 5d": 1, "Cd 4d": 1, "the rest": 80}}, "structure": {"cell": {"a": 4.789, "c": 8.084}, "sites": [["Ba", "1a", 0, 0, 0], ["Cd", "2d", "1/3", "2/3", 0.3688], ["Sb", "2d", "1/3", "2/3", 0.7369]], "relaxed_in": "r²SCAN+rVV10", "starting_structure": "a calculated one from the Materials Project"}, "ground_state": {"method": "r²SCAN+rVV10", "program": "our DFT code", "energy_above_hull_meV_per_atom": 0, "magnetic_order": "none"}, "notes_on_the_results": {"notes": ["The highest energy at which Ba 5p holds most of the states is −13.65 eV, and the next band begins 3.30 eV above that.", "The rest of the states lies in shells that aren't named, such as most elements' outer s, or in no orbital, as between the atoms. At the conduction-band bottom it is so large that the named shells are a poor description. Most metals' empty p shells aren't projected on, so their neighbours' counts and shares take in part of that weight.", "The remaining notes are on the crystal's structure and ground state.", "Learned potentials relaxed some other structures of this formula and put them higher, and DFT didn't calculate them, so one may still be lower.", "In r²SCAN+rVV10, a gap as narrow as this crystal's is often half the real one, or less."]}, "run_times": {"this_property": ["Our DFT code, r²SCAN+rVV10 single point with density of states, 2 runs (5 atoms, 196 k-points, 1,372-point k-mesh for the density of states): 8 s each on 16 vCPUs (AMD EPYC).", "Of these, the runs added for the analysis of the shells (methods run: r²SCAN+rVV10) used 2.1 vCPU-minutes.", "Of these, the runs added for the analysis of the band edges (methods run: r²SCAN+rVV10) used 2.1 vCPU-minutes.", "A calculation may also rest on runs that weren't added for it."]}}